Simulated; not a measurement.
{"formula": "CuCoF5", "space_group": "C2/c", "property": "phonon spectrum", "method": {"name": "harmonic phonons by finite displacements in r²SCAN+U", "program": "Our DFT code for the forces and phonopy 4.13 for the interpolation, with our own scripts for the force constants and sums", "known_error": "In our tests of r²SCAN, 11 of 136 crystals with a measured structure had an imaginary mode, and in 7 crystals whose lowest mode was at 20i to 73i cm⁻¹, VASP's lay within 9 cm⁻¹ of it."}, "notes": ["The force constants are from frozen waves at 6 distinct wavevectors, on a superlattice that is at least 10 Å across.", "The LO–TO splitting is from Born charges and ε∞ found by perturbation theory in our DFT code with PBEsol+U, on the crystal as relaxed in PBEsol+U, with a U of 3.32 eV on Co and 7 eV on Cu, so the longitudinal modes and the highest frequency are less sure than the rest.", "The optical frequencies at Γ are without the shift of the longitudinal modes.", "The zone's boundary is listed only where a wave doubles the cell.", "The dispersion's lines are in the reciprocal axes of the conventional cell, and run from Γ up to the wave that doubles the primitive cell. A point with * is interpolated, which is least sure for the lowest branches, and can make a real mode imaginary. At ζ = 0 the longitudinal modes have their shift for that direction.", "A negative frequency is an imaginary one.", "Wavevectors q are in the reciprocal axes of the conventional cell.", "The remaining notes are on the crystal's structure and ground state.", "r²SCAN+U can choose the wrong magnetic order, or give one to a crystal that really has none."], "caution": "Some of these results are doubtful; see the notes after them.", "values": {"has_imaginary_modes": true, "most_imaginary_frequency_cm-1": -42, "most_imaginary_at": "q = (1/2, 1/2, 0)", "highest_frequency_cm-1": 689, "optical_frequencies_at_gamma_cm-1": [57, 61, 71, 88, 93, 104, 111, 120, 148, 175, 176, 188, 195, 202, 213, 218, 228, 243, 247, 248, 269, 276, 286, 300, 353, 362, 379, 384, 393, 412, 433, 496, 499, 509, 554, 575, 576, 578, 618], "highest_longitudinal_frequency_at_gamma_cm-1": 689, "frequencies_at_zone_boundary_cm-1": {"q = (1/2, 1/2, 0)": [-42, 67, 78, 82, 94, 111, 115, 122, 129, 138, 147, 157, 161, 177, 186, 191, 206, 209, 220, 234, 235, 257, 265, 270, 290, 298, 309, 321, 327, 349, 366, 399, 446, 448, 471, 488, 497, 556, 598, 603, 628, 633], "q = (0, 0, 1/2)": [35, 35, 54, 54, 74, 74, 84, 84, 118, 118, 131, 131, 175, 175, 204, 204, 216, 216, 217, 217, 242, 242, 278, 278, 289, 289, 314, 314, 358, 358, 402, 402, 412, 412, 504, 504, 545, 545, 574, 574, 629, 629], "q = (1/2, 1/2, 1/2)": [39, 41, 73, 79, 100, 109, 118, 125, 127, 132, 134, 159, 172, 178, 194, 206, 213, 213, 220, 229, 236, 252, 269, 294, 295, 296, 316, 318, 331, 332, 357, 357, 455, 464, 484, 487, 498, 500, 609, 610, 639, 640], "q = (1, 0, 0)": [55, 75, 80, 81, 84, 89, 91, 114, 116, 128, 145, 149, 172, 181, 191, 195, 203, 206, 209, 220, 228, 231, 253, 268, 269, 272, 285, 373, 385, 394, 401, 404, 421, 499, 508, 509, 513, 554, 567, 572, 574, 608], "q = (1, 0, 1/2)": [73, 73, 81, 81, 94, 94, 112, 112, 127, 127, 147, 147, 176, 176, 187, 187, 205, 205, 214, 214, 238, 238, 250, 250, 285, 285, 322, 322, 386, 386, 401, 401, 449, 449, 504, 504, 527, 527, 571, 571, 612, 612]}, "dispersion_cm-1": {"(ζ, 0, 0)": {"ζ = 0": [0, 0, 0, 57, 61, 71, 88, 93, 104, 117, 120, 151, 175, 176, 188, 195, 213, 218, 218, 228, 245, 247, 256, 269, 276, 286, 300, 356, 362, 384, 393, 398, 412, 433, 496, 509, 553, 573, 576, 578, 588, 618], "ζ = 5/12*": [-35, 52, 53, 73, 84, 99, 106, 110, 116, 125, 138, 144, 157, 177, 185, 186, 202, 205, 227, 232, 239, 240, 263, 266, 282, 308, 314, 347, 362, 366, 381, 402, 413, 447, 485, 522, 553, 565, 575, 576, 584, 618], "ζ = 1/2*": [-33, 59, 60, 75, 90, 100, 112, 114, 122, 131, 132, 143, 156, 181, 181, 183, 202, 204, 226, 234, 236, 239, 261, 266, 281, 309, 318, 343, 364, 369, 385, 400, 411, 455, 487, 523, 553, 557, 575, 576, 583, 617], "ζ = 1": [55, 75, 80, 81, 84, 89, 91, 114, 116, 128, 145, 149, 172, 181, 191, 195, 203, 206, 209, 220, 228, 231, 253, 268, 269, 272, 285, 373, 385, 394, 401, 404, 421, 499, 508, 509, 513, 554, 567, 572, 574, 608]}, "(0, ζ, 0)": {"ζ = 0": [0, 0, 0, 57, 61, 71, 88, 93, 104, 111, 120, 148, 175, 178, 189, 195, 202, 217, 218, 228, 243, 248, 269, 275, 276, 286, 300, 353, 362, 379, 386, 393, 412, 433, 496, 499, 510, 554, 575, 578, 618, 689], "ζ = 1/2*": [26, 55, 61, 78, 89, 90, 105, 121, 132, 138, 151, 152, 160, 183, 187, 195, 197, 211, 219, 234, 241, 252, 263, 269, 278, 284, 290, 304, 327, 381, 393, 423, 428, 453, 453, 500, 509, 556, 589, 591, 630, 644], "ζ = 1": [55, 75, 80, 81, 84, 89, 91, 114, 116, 128, 145, 149, 172, 181, 191, 195, 203, 206, 209, 220, 228, 231, 253, 268, 269, 272, 285, 373, 385, 394, 401, 404, 421, 499, 508, 509, 513, 554, 567, 572, 574, 608]}, "(0, 0, ζ)": {"ζ = 0": [0, 0, 0, 57, 62, 71, 88, 93, 104, 117, 120, 150, 175, 176, 188, 199, 213, 216, 218, 228, 245, 247, 262, 269, 276, 286, 300, 353, 362, 384, 393, 403, 412, 433, 496, 500, 509, 572, 576, 578, 618, 632], "ζ = 1/4*": [18, 30, 44, 58, 61, 73, 84, 91, 109, 114, 128, 153, 159, 181, 199, 200, 213, 216, 218, 224, 242, 245, 270, 273, 279, 287, 300, 354, 357, 365, 397, 404, 411, 422, 501, 507, 515, 568, 572, 575, 622, 632], "ζ = 1/2": [35, 35, 54, 54, 74, 74, 84, 84, 118, 118, 131, 131, 175, 175, 204, 204, 216, 216, 217, 217, 242, 242, 278, 278, 289, 289, 314, 314, 358, 358, 402, 402, 412, 412, 504, 504, 545, 545, 574, 574, 629, 629]}}, "density_of_states": {"bin_width_cm-1": 40, "percent_of_modes": [1, 7, 10, 10, 9, 12, 9, 7, 5, 6, 3, 3, 6, 2, 4, 5, 1, 0], "percent_imaginary": 0.6}, "mean_frequency_cm-1": null, "zero_point_energy_meV_per_atom": null, "vibrational_entropy_J_per_K_mol_atoms": null, "isochoric_heat_capacity_J_per_K_mol_atoms": null}, "structure": {"cell": {"a": 6.923, "b": 7.35, "c": 7.488, "beta": 113.04}, "sites": [["Cu", "4a", 0, 0, 0], ["Co", "4b", 0, 0.5, 0], ["F", "4e", 0, 0.4501, 0.25], ["F", "8f", 0.0264, 0.2516, 0.9691], ["F", "8f", 0.1964, 0.0324, 0.3855]], "relaxed_in": "r²SCAN+U (U = 2.3 eV on Co)", "starting_structure": "a guess, made by putting other elements into another crystal's structure, and relaxing or resizing it with learned potentials"}, "ground_state": {"method": "r²SCAN+U", "program": "our DFT code", "energy_above_hull_meV_per_atom": 16, "magnetic_order": "antiferromagnetic"}, "notes_on_the_results": {"notes": ["There are imaginary modes at 1 of the 6 wavevectors that were calculated. The lowest calculated mode is 42i cm⁻¹ at q = (1/2, 1/2, 0). It has 70% of its kinetic energy on F and 30% on Cu. F moves furthest. So the crystal would distort at 0 K, unless zero-point motion prevents it. Heat can make such a structure stable, which harmonic phonons can't show.", "The sums over the modes don't count as values, since they need every mode to be real. With every imaginary mode, which is 0.6% of all, taken as a real one of the same size, the sums over the zone give a mean frequency of 282 cm⁻¹, a zero-point energy of 52.5 meV per atom, and at 298 K an entropy of 25.0 and a heat capacity of 20.8 J/(K·mol of atoms).", "The forces are those of its calculated antiferromagnetic order at 0 K.", "The remaining notes are on the crystal's structure and ground state.", "The crystal has moments on Cu, which has no U, and in our tests on such compounds the gap in r²SCAN+U was typically a third of HSE06's."]}, "run_times": {"this_property": ["Our DFT code, r²SCAN+U single point, 107 runs (spin-polarised): from 19 s (14 atoms, 144 k-points) to 2.6 min (28 atoms, 72 k-points) on 16 vCPUs, summing to 1.9 h.", "Our DFT code, PBEsol+U single point, 4 runs (14 atoms, spin-polarised): from 8 s to 24 s (both of those: 32 k-points, light settings) on 4 vCPUs, summing to 59 s.", "Our DFT code, PBEsol+U single point (14 atoms, 243 k-points, spin-polarised): 19 s on 16 vCPUs (AMD EPYC).", "Our DFT code, PBEsol+U search for the lowest filling of the orbitals, 2 runs (14 atoms, 18 k-points, spin-polarised, light settings): 7 to 28 s each on 4 vCPUs (AMD EPYC).", "Our DFT code, PBEsol+U relaxation (14 atoms, 63 k-points, spin-polarised, 6 steps): 14 s on 16 vCPUs (AMD EPYC).", "Our DFT code, PBEsol+U single point with band energies, 2 runs (14 atoms, 243 k-points, spin-polarised): 20 s (bands at 60 k-points) and 27 s (bands at 214 k-points) on 16 vCPUs (AMD EPYC).", "Our DFT code, PBEsol+U DFPT permittivity and Born charges with their ground state (14 atoms, 96 k-points, further k-points of its own for the field's response, spin-polarised): 3.8 min on 16 vCPUs (AMD EPYC).", "phonopy, phonon spectrum and thermal properties from given force constants (14 atoms): 5 s on 4 vCPUs (AMD EPYC).", "phonopy, phonon density of states from given force constants (14 atoms): 3 s on 4 vCPUs (AMD EPYC).", "phonopy, phonon dispersion from given force constants (14 atoms): 1 s on 4 vCPUs (AMD EPYC).", "Together these used 31 vCPU-hours."]}}